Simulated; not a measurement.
{"formula": "InAl3As4", "space_group": "P-43m", "property": "a dopant's or impurity's charge states, levels and formation energy", "of": {"defect": "Zn on Al's site"}, "series": ["Guests on Al's site in InAl3As4 (P-43m)", "Zn on Al's site in different crystals"], "results": {"r²SCAN": {"method": {"name": "r²SCAN supercell at one k-point, searched from several starting structures in PBEsol, corrected for its size, and set against HSE06's band edges, with the energies of the states that are stable or nearly so from a larger supercell of 96 atoms", "program": "VASP 6.6.1 for the supercells and the alignment of the band edges, and our DFT code for the host's permittivities, gap in HSE06 and competing phases, with our own scripts for the search, the relaxations and the size correction", "known_error": "As it's run here, 23 levels of single acceptors were 0.20 eV from measured ones on average, or 48% of their mean depth, and mostly too deep. It gave no value for 1 more, which may be the harder ones. The tests of the method as it's run here weren't blind: the calculation, and our rules for which values count, were refined after results on those cases had been seen, though nothing was fitted to them. With earlier builds and no larger supercell, a blind test missed our pass mark on 15 acceptors, whose depths were 0.20 eV from measured ones on average (75% of the mean depth), and mostly too large. Formation energies were checked only for 8 interstitial 3d metals in Si, and were 0.43 eV (16%) from measured ones on average, and mostly too low.", "formation_energies": "They are VASP's, all shifted by under 0.01 eV, which is our DFT code's difference from it on single points at a charge of −1, each with its own elements. That is because VASP's PAW files here are lighter."}, "values": {"host_band_gap_in_HSE06_eV": 2.15, "stable_charges": [0, -1], "transition_levels": [{"charges": "0/-1", "above_valence_band_eV": 0.16, "below_conduction_band_eV": 1.99, "kind": "probably a shallow acceptor"}], "formation_energy_with_fermi_level_at_valence_band_top_eV": {"0": 0.8, "-1": 0.95}, "formation_energy_with_fermi_level_in_mid_gap_eV": -0.12, "growth_for_these_energies": {"favours_the_defect": "most", "chemical_potentials_from_elements_at_0_K_eV": {"Zn": -0.22, "Al": -1.03}, "in_equilibrium_with": ["the phases into which the crystal would decompose, in its place", "solid Zn₃As₂ from the Materials Project", "solid ZnAs₂ from the Materials Project", "solid AlAs from the Materials Project"]}, "unpaired_electrons": {"0": 1, "-1": 0}}, "bader_charges": {"method": "Bader's partition of r²SCAN's density in our DFT code, on VASP's structures and spins, in units of e. They are usually much smaller than formal charges.", "by_the_cell's_charge": {"0": {"guest": 0.6, "atom_that_it_replaces": 2.09, "nearest_neighbours": [{"element": "As", "count": 4, "mean_charge": -1.44, "in_the_perfect_crystal": -1.78}]}, "−1": {"guest": 0.6, "atom_that_it_replaces": 2.09, "nearest_neighbours": [{"element": "As", "count": 4, "mean_charge": -1.52, "in_the_perfect_crystal": -1.78}]}}}, "second_code": {"method": "Our DFT code repeated the stable states in r²SCAN as single points on VASP's structures and spins, with its own PAW files and its own energies of the elements. It then searched each for a lower electronic state, with the spin free and the atoms held. The structures, the band edges, any change in a larger supercell and any hydrogen-like estimate are taken from the first calculation, so those aren't checked.", "levels_above_valence_band": {"(0/−1)": {"VASP_eV": 0.16, "difference_as_percent_of_the_gap": -0.1}}, "formation_energy_from_the_elements_in_mid_gap": {"VASP_eV": 0.69, "dft_eV": 0.69, "difference_as_percent": -0.4}, "search_by_charge": {"0": "It found no state more than 0.05 eV lower.", "−1": "It found no state more than 0.05 eV lower."}}}, "HSE06": {"method": {"name": "HSE06 supercell at one k-point, with the atoms relaxed from where r²SCAN left them after a search in PBEsol, and corrected for its size, with r²SCAN's changes of energy in a larger supercell of 96 atoms", "program": "Our DFT code, after the semilocal runs in VASP 6.6.1, with our own scripts for the search, the relaxations and the size correction", "known_error": "As it's run here, 22 levels of single acceptors were 0.12 eV from measured ones on average, or 29% of their mean depth. It gave no value for 2 more, which may be the harder ones. The tests of the method as it's run here weren't blind: the calculation, and our rules for which values count, were refined after results on those cases had been seen, though nothing was fitted to them."}, "values": {"host_band_gap_eV": 2.15, "stable_charges": [0, -1], "transition_levels": [{"charges": "0/-1", "above_valence_band_eV": 0.28, "below_conduction_band_eV": 1.87, "doubt": "Its hole may be widely spread, which in so small a cell makes it too deep"}]}}, "DD-RSH-CAM": {"method": {"name": "DD-RSH-CAM supercell at one k-point, with the atoms relaxed from where r²SCAN left them after a search in PBEsol, and corrected for its size, with r²SCAN's changes of energy in a larger supercell of 96 atoms", "program": "Our DFT code, after the semilocal runs in VASP 6.6.1, with our own scripts for the search, the relaxations and the size correction", "known_error": "As it's run here, 20 levels of single acceptors were 0.53 eV from measured ones on average, or 122% of their mean depth, and mostly too deep. We count that as a miss. It gave no value for 4 more, which may be the harder ones. The tests of the method as it's run here weren't blind: the calculation, and our rules for which values count, were refined after results on those cases had been seen, though nothing was fitted to them."}, "values": {"host_band_gap_eV": 2.26, "stable_charges": [0, -1], "transition_levels": [{"charges": "0/-1", "above_valence_band_eV": 0.36, "below_conduction_band_eV": 1.9, "doubt": "Its hole may be widely spread, which in so small a cell makes it too deep"}]}}}, "formation_energy_from_the_elements_in_mid_gap": {"about": "The guest comes from its element at 0 K, and any atom that it replaces returns to its own, so no compound limits their chemical potentials. The Fermi level is in the middle of HSE06's gap, and each method has its own lowest charge there. The elements have r²SCAN's structures and magnetic orders in each method, but for weak moments and moves worth under 0.05 eV, and any change that r²SCAN found in a larger supercell is added in each. Unless it's noted otherwise, the r²SCAN and rev-vdW-DF2 values are VASP's, shifted by our DFT code's difference from it on single points in r²SCAN. The HSE06 value comes from the same code and supercells as its levels, with no dispersion forces. The rev-vdW-DF2 value comes from single points in VASP on r²SCAN's structures and spins, at each charge within 0.5 eV of the lowest in r²SCAN. HSE06's and rev-vdW-DF2's formation energies haven't been checked against measurements.", "r²SCAN": {"program": "VASP, shifted towards our DFT code", "charge": -1, "energy_eV": 0.69}, "HSE06": {"program": "our DFT code", "charge": -1, "energy_eV": 0.66, "by_charge_with_fermi_level_at_valence_band_top_eV": {"0": 1.46, "−1": 1.74}}, "rev-vdW-DF2": {"program": "VASP, shifted towards our DFT code", "charge": -1, "energy_eV": 0.65}, "agreement": {"on_the_sign": "they agree", "spread_eV": 0.04, "spread_as_percent_of_the_mean_size": 6}}, "explaining_quantities": {"about": "These are for the first supercell, and the charges that came out stable, except those whose energy is only an estimate. Each functional relaxes from the last one's structure, and stops once it's predicted to gain under 8 meV more (16 in r²SCAN, after its first step), so distances may be a few hundredths of an Å off its own minimum, or still the last one's. One k-point can split bonds that should be equal, by as much as 6% for a soft centre in a narrow gap, and so a splitting of that size doesn't show a real distortion. A guest's move off its site may be false too. Orbitals are Kohn–Sham ones at the supercell's one k-point, which misses the band edges, and count from that functional's own valence-band top with no correction for the cell's charge, so they aren't transition levels. The nearest atoms needn't all be bonded.", "host_band_edges_on_r²SCAN's_structure_with_the_mean_potentials_aligned": {"r²SCAN": {"valence_band_top_eV": 0.0, "conduction_band_bottom_eV": 1.87}}, "host_static_permittivity_in_r²SCAN_principal_values": [11.2, 11.2, 11.2], "r²SCAN": {"moments_and_shares": "within VASP's atomic spheres", "nearest_atoms_of_the_replaced_atom_Å": {"As": [2.47, 2.47, 2.47, 2.47]}, "by_charge": {"0": {"no_atom_moved_in_this_functional": true, "nearest_atoms_Å": {"As": [2.44, 2.45, 2.47, 2.48]}, "guest_off_its_site_Å": 0.02, "largest_move_of_a_host_atom_Å": 0.04, "the_cell's_moment_μB": 1, "moment_on_the_guest_μB": 0.03, "highest_filled_orbital": {"eV": -0.27, "percent_on_the_guest": 8}, "lowest_empty_orbital": {"eV": -0.2, "percent_on_the_guest": 7}}, "-1": {"no_atom_moved_in_this_functional": true, "nearest_atoms_Å": {"As": [2.45, 2.45, 2.45, 2.46]}, "guest_off_its_site_Å": 0.01, "largest_move_of_a_host_atom_Å": 0.04, "the_cell's_moment_μB": 0, "highest_filled_orbital": {"percent_on_the_guest": 7}, "lowest_empty_orbital": {"eV": 2.33, "percent_on_the_guest": 2}}}}, "HSE06": {"moments_and_shares": "Hirshfeld's and Voronoi's, in our DFT code", "nearest_atoms_of_the_replaced_atom_Å": {"As": [2.47, 2.47, 2.47, 2.47]}, "by_charge": {"0": {"nearest_atoms_Å": {"As": [2.44, 2.44, 2.52, 2.61]}, "guest_off_its_site_Å": 0.12, "largest_move_of_a_host_atom_Å": 0.08, "the_cell's_moment_μB": 1, "moment_on_the_guest_μB": 0.06, "highest_filled_orbital": {"eV": -0.35, "percent_on_the_guest": 5}, "lowest_empty_orbital": {"percent_on_the_guest": 7}}, "-1": {"nearest_atoms_Å": {"As": [2.47, 2.48, 2.48, 2.48]}, "guest_off_its_site_Å": 0.0, "largest_move_of_a_host_atom_Å": 0.04, "the_cell's_moment_μB": 0, "highest_filled_orbital": {"eV": -0.28, "percent_on_the_guest": 5}, "lowest_empty_orbital": {"eV": 2.62, "percent_on_the_guest": 1}}}}, "DD-RSH-CAM": {"moments_and_shares": "Hirshfeld's and Voronoi's, in our DFT code", "nearest_atoms_of_the_replaced_atom_Å": {"As": [2.47, 2.47, 2.47, 2.47]}, "by_charge": {"0": {"nearest_atoms_Å": {"As": [2.48, 2.49, 2.53, 2.61]}, "guest_off_its_site_Å": 0.08, "largest_move_of_a_host_atom_Å": 0.11, "the_cell's_moment_μB": 1, "moment_on_the_guest_μB": 0.06, "highest_filled_orbital": {"eV": -0.34, "percent_on_the_guest": 5}, "lowest_empty_orbital": {"eV": 0.27, "percent_on_the_guest": 7}}, "-1": {"nearest_atoms_Å": {"As": [2.49, 2.49, 2.49, 2.5]}, "guest_off_its_site_Å": 0.0, "largest_move_of_a_host_atom_Å": 0.03, "the_cell's_moment_μB": 0, "highest_filled_orbital": {"eV": -0.29, "percent_on_the_guest": 5}, "lowest_empty_orbital": {"eV": 2.71, "percent_on_the_guest": 1}}}}}, "structure": {"host": {"relaxed_in": "r²SCAN", "relaxed_by": "our DFT code", "cell": {"a": 5.781}, "sites": [["In", "1a", 0, 0, 0], ["Al", "3c", 0, 0.5, 0.5], ["As", "4e", 0.2605, 0.2605, 0.2605]], "starting_structure": "an ordered model of a disordered alloy, made by putting other elements into a structure from the Materials Project or the Crystallography Open Database and relaxing it with the learned potential PET-OMat"}, "defect_in_r²SCAN": {"supercell_vectors_Å": [[-5.781, -5.781, 5.781], [-5.781, 5.781, 5.781], [-5.781, 0.0, -11.561]], "the_16_nearest_atoms_from_the_guest_by_charge_Å": {"0": [["As", 1.52, -1.35, -1.36], ["As", -1.51, -1.36, 1.36], ["As", -1.52, 1.4, -1.36], ["As", 1.52, 1.4, 1.36], ["In", 0.03, -2.86, -2.87], ["In", -0.01, -2.87, 2.87], ["In", 0.01, 2.88, 2.86], ["In", -0.01, 2.88, -2.86], ["Al", -2.89, 0.02, -2.87], ["Al", 2.89, 0.02, 2.87], ["Al", -2.88, -0.01, 2.88], ["Al", 2.89, -0.01, -2.88], ["Al", -2.89, -2.89, 0.03], ["Al", 2.9, -2.89, -0.03], ["Al", -2.9, 2.91, -0.01], ["Al", 2.9, 2.91, 0.01]], "-1": [["As", 1.51, -1.37, -1.36], ["As", -1.5, 1.37, -1.37], ["As", -1.5, -1.37, 1.37], ["As", 1.51, 1.37, 1.37], ["In", -0.02, 2.88, -2.87], ["In", 0.04, -2.88, -2.87], ["In", 0.03, 2.88, 2.87], ["Al", -2.88, 0.03, -2.88], ["Al", -2.88, -0.03, 2.88], ["In", -0.02, -2.88, 2.88], ["Al", -2.88, 2.89, -0.02], ["Al", 2.88, 0.03, 2.88], ["Al", 2.89, -0.03, -2.88], ["Al", -2.88, -2.89, 0.04], ["Al", 2.88, 2.88, 0.03], ["Al", 2.89, -2.89, -0.03]]}}}, "notes": {"on all the methods": ["Charges from +3 to −1 were calculated, in a supercell of 48 atoms whose images lie 10.0 Å apart. There, at one mean-value k-point, away from Γ, VASP relaxed 25 defect structures with PBEsol, and then, with r²SCAN, the best at each charge that the defect held. A relaxation stops, often at its first step in the second functional, once it is predicted to gain under 4 meV more in the first or 8 meV in the second (16 after its first step), and that gain is counted. One that runs out of steps may have up to 50 meV left. The size correction (after Kumagai and Oba) uses a static permittivity of 11.2. Of the structures in PBEsol, 8 began from random distortions, at charges of 0 and −1. Where PBEsol left other forms near the best there, the lowest few were relaxed in r²SCAN too. That stage found no clearly lower state that is counted.", "Only the nearest neighbours are listed, so longer bonds may be left out.", "Every value leaves out spin–orbit coupling, which in r²SCAN narrows the host's gap by 0.10 eV (5%).", "The host was relaxed with its symmetry kept. On a coarser k-mesh that both codes took, VASP's gap with the supercell's PAW files differs from our DFT code's in HSE06 by +0.001 eV (+0.0%), and in DD-RSH-CAM by +0.015 eV (+0.7%).", "DD-RSH-CAM's share of exact exchange comes from the electronic permittivity in r²SCAN, and wasn't made self-consistent. Fitted to the screening in the random-phase approximation on r²SCAN's bands, its inverse range is 1.19 Å⁻¹.", "The search can still miss a lower structure. In 91 settled defects of a random sample, twelve further random starting structures at each charge that they held lowered the least energy at some Fermi level by over 0.1 eV in 11, in r²SCAN's first supercell. The median of those falls was 0.4 eV (17% of the gap), and the largest 1.9 eV. Counting unstable charges too, 27 of 424 states fell by over 0.1 eV. This record's values include no such further random structures.", "To scale any error here, 0.1 eV is 4.6% of this crystal's gap in HSE06. The tests and other runs of ours that the methods' notes cite mostly used earlier builds of the programs."], "on r²SCAN": ["Aligned by the mean electrostatic potential, HSE06's valence-band top lies 0.21 eV below r²SCAN's, and its conduction-band bottom 0.07 eV above r²SCAN's, whose gap is 1.87 eV with the supercell's settings. Unless it is said below, a deep level stays put while those edges move, so its depth changes by that edge's shift.", "With r²SCAN, VASP also relaxed the states that are stable or nearly so in a larger supercell, of 96 atoms whose images lie 14.2 Å apart, and corrected them likewise. That changed their energies by −0.27 eV at 0 and 0.00 eV at −1. The results include those changes, while the structures and the relaxation that follows a capture are the first cell's. Any other charge takes the change of the nearest one that was repeated. Counting from the valence-band top, the first cell alone gave (0/−1) shallow, about 0.086 eV from the valence-band top by a hydrogen-like model.", "At a charge of 0 the hole has a wide orbital made of the band's own states, so that hole's energy is counted from the valence-band top, and moves with it from r²SCAN to HSE06.", "At a charge of −1, it has 4 As at 2.45 Å, where Al had 4 As at 2.47 Å. At a charge of 0, with one unpaired electron and 55% of the atoms' spin on six As and one Zn, it has 4 As at 2.44 to 2.48 Å, where Al had 4 As at 2.47 Å.", "These energies put the crystal 11 meV per atom above its competing phases of other formulas, which is within the functional's error, so it is taken as level with them, which narrows the chemical potentials' range or fixes them.", "The following capture's numbers are only for information, and aren't settled, since a carrier has a wide orbital, which so small a cell confines. At a charge of 0 the defect can capture an electron from the conduction-band bottom, which frees 1.99 eV. Of that relaxation, 0.03 eV is the correction for the cell's size, mostly for the ions' polarisation beyond it. The motion and its forces are only those within the cell. They relax too little within the cell for the phonons' energy to be told from noise, but by a classical estimate the band is 0.13 eV wide at half its height at 300 K. As it came, that energy is 33 meV, for a Huang–Rhys factor of 1.8, which is only for information. Any error in HSE06's gap passes into these energies.", "With the Fermi level at the valence-band top, the formation energy is 1.18 eV at a charge of +1. By these runs that charge is never stable, and in a larger cell the defect may not keep it.", "With the Fermi level less than 1.20 eV below the conduction-band bottom its energy is below zero, so it would form until it had pushed the Fermi level back.", "The level (0/−1) is probably shallow, since nearly all of its depth is the correction for the cell's size.", "The chemical potentials rest on energies at 0 K in r²SCAN, by our DFT code, of the elements, the host and any competing phases, each relaxed within its symmetry and searched for lower magnetic states in small cells. Those phases were picked from lists of known and predicted crystals by earlier calculations and learned potentials' estimates, so one may have been missed. Unmeasured cells that seem to be only the host with a little of the guest weren't counted."], "on HSE06": ["Our DFT code then relaxed the perfect cell and three of the defect's structures in HSE06, on the same lattice. The perfect cell's atoms moved by up to 0.01 Å, which gained 0.00 eV, and the defect's structures were given the same moves beforehand. The valence-band top and the gap of 2.15 eV are HSE06's by our DFT code for the crystal's own cell, whose atoms were relaxed likewise, but on a k-mesh and with its symmetry kept. That hardly changed the gap.", "A carrier is widely spread in the hybrid. In so small a cell such a hole's exchange with itself and the size correction tend to make its level too deep, and it may really be shallow.", "At each structure's end our DFT code searched for a lower electronic state, with the net spin free. The atoms were held in that search, so it can miss a state that is lower only once they have moved. At a charge of +1 the state that counts is that search's, with two unpaired electrons, and lies 0.16 eV below the state with no net spin from which the search began, which is part of its gain on relaxing.", "With r²SCAN, VASP also relaxed the states that are stable or nearly so in a larger supercell, of 96 atoms whose images lie 14.2 Å apart, and corrected them likewise. That changed their energies by −0.27 eV at 0 and 0.00 eV at −1. HSE06 wasn't run in that cell, and its energies at those charges are given the same changes. Any other charge takes the change of the nearest one that was repeated.", "As the Fermi level rises through the gap, the defect's charge goes from 0 to −1. (0/−1) lies 0.28 eV above the valence-band top and 1.87 eV below the conduction-band bottom. No positive state was found to be stable in the gap (though the crossing (+1/0) lies only 0.28 eV inside the valence band).", "Counting from the valence-band top, the study from r²SCAN's energies, in the same gap, has (0/−1) at 0.16 eV.", "At a charge of −1, it has 4 As at 2.48 Å, where Al had 4 As at 2.47 Å. At a charge of 0, with one unpaired electron and 46% of the atoms' spin on two As, it has 4 As at 2.44 to 2.61 Å, where Al had 4 As at 2.47 Å.", "The defect's own relaxation in HSE06 gained 0.18 eV at +1, 0.07 eV at 0 and 0.01 eV at −1. At a charge of 0 a carrier has a wide orbital, which in so small a cell gains up to 0.11 eV too much by exchange with itself, so it may be bound that much less.", "The following capture's numbers are only for information, and aren't settled, since a carrier has a wide orbital, which so small a cell confines. At a charge of 0 the defect can capture an electron from the conduction-band bottom, which frees 1.87 eV. Of that relaxation, 0.04 eV is the correction for the cell's size, mostly for the ions' polarisation beyond it. The motion and its forces are only those within the cell. By the forces that set off that motion, the phonons' mean energy is 27 meV, and so the Huang–Rhys factor is 6.3. That makes the band 0.16 eV wide at half its height in the cold, and 0.23 eV at 300 K. The two states' parabolas cross 4.4 eV up, which is the classical barrier to capture without light. Any error in HSE06's gap passes into these energies."], "on DD-RSH-CAM": ["Our DFT code then relaxed the perfect cell and three of the defect's structures in DD-RSH-CAM, on the same lattice. The perfect cell's atoms hardly moved. The valence-band top and the gap of 2.26 eV are DD-RSH-CAM's by our DFT code for the crystal's own cell, whose atoms were relaxed likewise, but on a k-mesh and with its symmetry kept. That hardly changed the gap. DD-RSH-CAM's share of exact exchange falls from 100% at short range to 11% at long range, which is the inverse of the crystal's electronic permittivity, and is half way between at 0.4 Å.", "A carrier is widely spread in the hybrid. In so small a cell such a hole's exchange with itself and the size correction tend to make its level too deep, and it may really be shallow.", "At each structure's end our DFT code searched for a lower electronic state, with the net spin free. The atoms were held in that search, so it can miss a state that is lower only once they have moved. At a charge of +1 the state that counts is that search's, with two unpaired electrons, and lies 0.15 eV below the state with no net spin from which the search began, which is part of its gain on relaxing.", "With r²SCAN, VASP also relaxed the states that are stable or nearly so in a larger supercell, of 96 atoms whose images lie 14.2 Å apart, and corrected them likewise. That changed their energies by −0.27 eV at 0 and 0.00 eV at −1. DD-RSH-CAM wasn't run in that cell, and its energies at those charges are given the same changes. Any other charge takes the change of the nearest one that was repeated.", "As the Fermi level rises through the gap, the defect's charge goes from 0 to −1. (0/−1) lies 0.36 eV above the valence-band top and 1.90 eV below the conduction-band bottom. No positive state was found to be stable in the gap (though the crossing (+1/0) lies only 0.19 eV inside the valence band).", "Counting from the valence-band top, the study from r²SCAN's energies, in HSE06's gap of 2.2 eV, has (0/−1) at 0.16 eV. That puts (0/−1) 1.99 eV below HSE06's conduction-band bottom.", "At a charge of −1, it has 4 As at 2.49 Å, where Al had 4 As at 2.47 Å. At a charge of 0, with one unpaired electron and 44% of the atoms' spin on two As, it has 4 As at 2.48 to 2.61 Å, where Al had 4 As at 2.47 Å.", "The defect's own relaxation in DD-RSH-CAM gained 0.19 eV at +1, 0.08 eV at 0 and 0.03 eV at −1. At a charge of 0 a carrier has a wide orbital, which in so small a cell gains up to 0.20 eV too much by exchange with itself, so it may be bound that much less.", "The following capture's numbers are only for information, and aren't settled, since a carrier has a wide orbital, which so small a cell confines. At a charge of 0 the defect can capture an electron from the conduction-band bottom, which frees 1.90 eV. Of that relaxation, 0.03 eV is the correction for the cell's size, mostly for the ions' polarisation beyond it. The motion and its forces are only those within the cell. By the forces that set off that motion, the phonons' mean energy is 27 meV, and so the Huang–Rhys factor is 5.5. That makes the band 0.15 eV wide at half its height in the cold, and 0.21 eV at 300 K. The two states' parabolas cross 5.3 eV up, which is the classical barrier to capture without light. Any error in DD-RSH-CAM's gap passes into these energies."]}, "run_times": ["HSE06 single point, with a search for lower states, in our DFT code, 2 runs (48 atoms): 69 to 124 s each on 8 vCPUs (AMD EPYC).", "HSE06 relaxation, with a search for lower states, in our DFT code, 4 runs (48 atoms): 80 to 877 s each on 8 vCPUs (AMD EPYC, Intel Xeon).", "HSE06 band edges of the host in our DFT code, 2 runs (8 atoms): 7 to 12 s each on 16 vCPUs (AMD EPYC).", "HSE06 relaxation of the host's own cell in our DFT code (8 atoms): 13 s on 8 vCPUs (AMD EPYC).", "DD-RSH-CAM single point, with a search for lower states, in our DFT code, 2 runs (48 atoms): 121 to 180 s each on 8 vCPUs (AMD EPYC, Intel Xeon).", "DD-RSH-CAM relaxation, with a search for lower states, in our DFT code, 4 runs (48 atoms): 56 to 1,712 s each on 8 vCPUs (AMD EPYC, Intel Xeon).", "DD-RSH-CAM band edges of the host in our DFT code, 2 runs (8 atoms): 8 to 15 s each on 16 vCPUs (AMD EPYC).", "DD-RSH-CAM relaxation of the host's own cell in our DFT code (8 atoms): 19 s on 8 vCPUs (AMD EPYC).", "HSE06 single point of a reference in our DFT code, 2 runs (1 to 2 atoms): 11 to 15 s each on 8 vCPUs (AMD EPYC).", "r²SCAN single point, with a search for lower states, in our DFT code, 3 runs (48 atoms): 37 to 98 s each on 8 vCPUs (AMD EPYC).", "r²SCAN single point of a reference in our DFT code, 2 runs (1 to 2 atoms): 2 to 4 s each on 8 vCPUs (AMD EPYC)."]}